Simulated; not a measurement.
{"formula": "La3CuCo2O9", "space_group": "P-3c1", "property": "effective masses", "method": {"name": "r²SCAN+U without spin–orbit coupling or phonons, as the bare bands' conductivity masses, averaged over each edge's carriers at 300 K", "program": "The DFT code and BoltzTraP2 26.3.1"}, "notes": ["A carrier's mass is the harmonic mean over directions.", "The distance to the next band is the least at one k-point, among the states within 0.1 eV of the edge.", "The moments are held in their order, which a real crystal may have lost at 300 K. Another order, even of nearly the same energy, can halve or double a heavy mass.", "These masses can depend strongly on the U, and with the same U two codes differed by a quarter in one of our tests. Real carriers in such a crystal may hop as small polarons, which are left out.", "The remaining notes are on the crystal's structure and ground state.", "r²SCAN binds monovalent Cu in oxides too weakly against divalent Cu and the metal, by about 0.1 eV for each Cu atom in our test against measurement. So it makes Cu₂O unstable against CuO and Cu, though the real one is stable.", "r²SCAN+U can choose the wrong magnetic order, or give one to a crystal that really has none."], "caution": "Some of these results are doubtful; see the notes after them.", "values": {"electron_mass_mₑ": 2.1, "electron_masses_by_direction_mₑ": {"in the ab plane": 1.5, "along c": 22}, "electron_density_of_states_mass_mₑ": 3.3, "effective_density_of_conduction_states_at_300_K_per_cm3": 1.5e+20, "conduction_bottom_at": "H", "distance_to_the_next_conduction_band_of_its_spin_eV": 0.31, "hole_mass_mₑ": 3.7, "hole_masses_by_direction_mₑ": {"in the ab plane": 2.6, "along c": 18}, "hole_density_of_states_mass_mₑ": 7.9, "effective_density_of_valence_states_at_300_K_per_cm3": 5.5e+20, "valence_top_at": "L", "distance_to_the_next_valence_band_of_its_spin_eV": 0.01}, "structure": {"cell": {"a": 5.502, "c": 13.212}, "sites": [["La", "2a", 0, 0, 0.25], ["La", "4d", "1/3", "2/3", 0.0822], ["Cu", "2b", 0, 0, 0], ["Co", "4d", "1/3", "2/3", 0.333], ["O", "6f", 0.4422, 0, 0.25], ["O", "12g", 0.1125, 0.3375, 0.9161]], "relaxed_in": "r²SCAN+U (U = 2.3 eV on Co)", "starting_structure": "a calculated one from the Materials Project"}, "ground_state": {"method": "r²SCAN+U", "program": "dft", "energy_above_hull_meV_per_atom": 16, "magnetic_order": "antiferromagnetic"}, "notes_on_the_results": {"notes": ["HSE06 puts the valence top at M, so the holes' masses may differ from these.", "The gap of these bands, 0.59 eV, is well under HSE06's, 1.24, but HSE06 can overstate the gaps of such compounds, so either may be the nearer.", "The real crystal may be a metal, without these band edges.", "The remaining notes are on the crystal's structure and ground state.", "In its magnetic order, a distortion shifts atoms by up to 0.05 Å, which is averaged out in the structure that is given.", "The crystal has moments on Cu, which has no U, and in our tests on such compounds the gap in r²SCAN+U was typically a third of HSE06's."], "on_the_method": {"known_error": "We have no test on magnets or on bands as narrow as its holes', whose masses depend strongly on the functional and the U, and whose real carriers often hop as small polarons."}}, "run_times": {"this_property": ["r²SCAN+U single point with band energies, 6 runs (30 atoms, 144 k-points, spin-polarised): from 35 s (bands at 3 k-points) to 4.7 min (bands at 320 k-points) on 16 vCPUs (AMD EPYC), summing to 18 min.", "BoltzTraP2, band interpolation and Boltzmann transport (30 atoms, 14 bands, 553 irreducible k-points): 27 s on 4 vCPUs (AMD EPYC).", "Together these used 4.7 vCPU-hours."]}}